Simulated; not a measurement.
{"film": "amorphous Zn₂SiO₄", "guest": "Sc", "method": "Plane-wave PAW DFT in our DFT code, at Γ, in fixed periodic cells with one added atom of the guest. Many starts were proposed by a learned potential, and r²SCAN found every structure here, with a cutoff of 330 eV, coarse grids and a held total spin. Energies are single points at those structures, with a free spin and the program's search for lower electronic states, in r²SCAN, r²SCAN+rVV10 and PBEsol at 570 eV, and in HSE06 and DD-PBE0 at 510 eV. (The cutoffs are smooth, and the program's warnings quote their upper ends, 10% higher.) Another method may prefer another site, spin or path than r²SCAN's. DD-PBE0 is PBE0 with 1/ε∞ of exact exchange, here 0.32. A full shell with a wide gap was tested for a magnetic state only in r²SCAN. There is no spin–orbit coupling, and no thermal or zero-point term. A cell's highest filled and lowest empty Kohn–Sham levels are given where they lie at the guest, shifted for its images, which can put them outside the gap.", "cells": "The film is modelled by 5 periodic cells, with no surface, which were chosen from 8 for a low energy and a wide gap. They were quenched from the melt, with springs to keep hot anions from pairing: 5 by the learned potential NEP89, under 1 GPa, at a median of about 8 K/ps. The learned potential PET-MAD-S 1.6 then annealed each briefly and kept whichever of 320 or more local disturbances lowered it, and r²SCAN+rVV10 relaxed it to zero stress. This record uses 2 of them.", "check_against_measurements": "We found no measured energy of solution or charge level to check these against. Ten ions' bonds in silica, two silicate glasses and As₂Se₃ were a mean of 3.7% from those in X-ray absorption, and mostly too long, which missed our mark of 3%. The measured ions have compensating charges nearby, which these lack, and six are in a glass of another composition.", "known_errors": "Cells scatter by a median 0.14 eV, and in 10 trials another seed's first search moved the stablest energy by a mean of 0.15 eV (each about 6% of a typical one), and at worst by 0.65 eV. In cells four times as large, 9 energies at charge +1 moved by a mean of 0.02 eV (about 1%), 16 at +2 by 0.10 eV (2%), and 10 at higher charges by 0.25 eV (5%), and at worst by 0.53 eV. About a tenth of charged sites have a potential that is centred away from the guest, and can be further off. VASP's r²SCAN, at the same structures, differed from 21 energies of solution by a mean of 0.04 eV (1.5%). A search twice as hard found a site over 0.1 eV lower for 16 of 81 charges, and ended that much higher for 3. Real films have rarer and deeper sites, and other defects, than a few small cells do, and their density may differ.", "film_alone": {"atoms_in_a_cell": {"O": 64, "Si": 16, "Zn": 32}, "density_g_per_cm3": 4.56, "r²SCAN_permittivity_at_Γ_as_a_median_of_three_cells": {"static": 9.92, "optical": 3.15}, "gap_at_Γ_eV": {"r²SCAN": 2.85, "r²SCAN+rVV10": 2.79, "PBEsol": 2.27, "HSE06": 4.15, "DD-PBE0": 5.62}}, "definitions": "An energy of solution is that of moving one atom from its own crystal (hcp Sc, relaxed in each semilocal method on a dense mesh), or from the vacuum, to the lowest site found in a cell. Any electrons go to or from the middle of that method's gap. A real contact sets another Fermi level, and each eV higher adds the charge × 1 eV, so a negative energy needn't mean that the metal dissolves. A charge is the whole cell's, and needn't be the guest's oxidation state. Its images are corrected by Kumagai and Oba's scheme. Charges from 0 to +3 were tried. A learned potential relaxed over 100 starts in a cell, in its voids and its bonds, and at each charge r²SCAN relaxed the lowest few and some others. In cell 1 r²SCAN also started from low sites found there for Ni, Rh and Sn. In cell 2 r²SCAN also started from low sites found there for Pt, Ir and Au. The guest replaces no atom, so a slow reaction with the film could end lower. A charge has values only if r²SCAN leaves no loose electron, hole or spin in the film in at least half of the cells, though the film's own bonds may take up or give a pair of electrons. A level under 0 or over the gap lies in a band. Two of the film's atoms count as bonded up to 0.33 Å over their covalent radii's sum, unless both are Si, Ge, B or P and they share two or more N, O or C neighbours. A bond is listed as broken or made only if their distance also changes by over 0.5 Å, and a metal's contacts with metals, Si or Ge aren't listed.", "references'_moments_μB": {"the_free_atom": 1.0, "an_atom_of_its_crystal": {"r²SCAN": 0.7, "r²SCAN+rVV10": 0.7, "PBEsol": 0.0}}, "methods_agree_on": {"the_sign_from_its_crystal": true, "the_sign_from_the_free_atom": true}, "doubts": ["Some of these results are doubtful; see the notes after them."], "notes_on_the_results": {"doubts": ["At charge +1 in cell 2, in r²SCAN, r²SCAN+rVV10, PBEsol, HSE06 and DD-PBE0, an electron lies in the film, away from the guest.", "At charge +1 in cell 2, the program questions the state or energy in HSE06 and DD-PBE0 (gap_may_close).", "At charge +1, the cells' sites rank quite differently in DD-PBE0 than in r²SCAN, so the mean there is probably too high, and its levels unsure."]}, "run_times": ["the guest's starting places, by geometry alone, 2 runs: 5 to 6 s each on 4 vCPUs (AMD EPYC 9755).", "relaxations with a learned potential, and not DFT, 16 runs (113 atoms): 3 to 14 s each on one shared H100.", "relaxations at each charge, in r²SCAN at the searches' cutoff, in our DFT code, 2 runs (113 atoms): 71 to 83 s each on one H100.", "relaxations at each charge, in r²SCAN at the searches' cutoff, in our DFT code, 7 runs (113 atoms): 59 to 320 s each on 4 vCPUs (AMD EPYC 9755).", "single points in r²SCAN, then r²SCAN+rVV10, then PBEsol, with the search for lower states, in our DFT code, 6 runs (112 to 113 atoms): 65 to 181 s each on 8 vCPUs (AMD EPYC, AMD EPYC 9755).", "single points in HSE06, then DD-PBE0, with the search for lower states, in our DFT code, 2 runs (112 atoms): 13 to 15 s each on one H200.", "relaxations of the film with the guest taken out, in r²SCAN at the searches' cutoff, in our DFT code, 4 runs (112 atoms): 222 to 426 s each on 4 vCPUs (AMD EPYC 9755).", "single points in r²SCAN, with the search for lower states, in our DFT code, 4 runs (112 atoms): 109 to 135 s each on 8 vCPUs (AMD EPYC 9755).", "single points in HSE06, then DD-PBE0, with the search for lower states, in our DFT code, 4 runs (113 atoms): 16 to 34 s each on one H100.", "the free atom in r²SCAN, in our DFT code (1 atoms): 70 s on 8 vCPUs (AMD EPYC).", "the free atom in r²SCAN+rVV10, in our DFT code (1 atoms): 98 s on 8 vCPUs (AMD EPYC).", "the free atom in PBEsol, in our DFT code (1 atoms): 54 s on 8 vCPUs (AMD EPYC).", "the free atom in HSE06, in our DFT code (1 atoms): 101 s on 8 vCPUs (AMD EPYC).", "the free atom in DD-PBE0, in our DFT code (1 atoms): 144 s on 8 vCPUs (AMD EPYC 9755).", "the guest's own crystal, relaxed in r²SCAN, in our DFT code (2 atoms): 36 s on 8 vCPUs (AMD EPYC).", "the guest's own crystal, relaxed in r²SCAN+rVV10, in our DFT code (2 atoms): 35 s on 8 vCPUs (AMD EPYC).", "the guest's own crystal, relaxed in PBEsol, in our DFT code (2 atoms): 18 s on 8 vCPUs (AMD EPYC)."]}